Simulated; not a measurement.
{"formula": "NaLuS2", "space_group": "R-3m", "property": "Bader charges", "method": {"name": "r²SCAN, with Bader's analysis of the density", "program": "our DFT code", "known_error": "In our tests on over 100 crystals, our DFT code's and VASP's mean charges of an element differed by 0.01 e in the median, and by about 0.3 e at most, in perchlorates, where our DFT code's match a calculation with all the electrons."}, "notes": ["A Bader charge is not an oxidation state: in a salt it's usually smaller, and in an alloy it also counts how the atoms share the space.", "Our own script averages the atoms' charges, and gives any maximum of the density on a bond between two like atoms of a non-metal or metalloid to those atoms.", "The remaining notes are on the crystal's structure and ground state.", "The gap in r²SCAN is typically 20 to 30% too narrow, by our tests."], "values": {"mean_charges_e": {"Na": 0.87, "Lu": 1.99, "S": -1.43}, "mean_basin_volumes_Å3": {"Na": 9.2, "Lu": 13.7, "S": 31.8}}, "structure": {"cell": {"a": 3.886, "c": 19.825}, "sites": [["Na", "3a", 0, 0, 0], ["Lu", "3b", 0, 0, 0.5], ["S", "6c", 0, 0, 0.2414]], "relaxed_in": "r²SCAN", "starting_structure": "a measured one from the Crystallography Open Database"}, "ground_state": {"method": "r²SCAN", "program": "our DFT code", "energy_above_hull_meV_per_atom": 0, "magnetic_order": "none"}, "run_times": {"this_property": ["Our DFT code, r²SCAN single point with Bader charges (4 atoms, 500 k-points): 5 s on 4 vCPUs (AMD EPYC)."]}}